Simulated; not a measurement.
{"step": "Al(Me-amd)Cl2* → Al(Me-amd)Cl* + Cl*", "abbreviations": {"Me-amd": "N,N'-dimethylacetamidinate, C4H9N2"}, "face": "Ni₂Al₃(10-11)", "about": "Part of a network of reactions for the thermal atomic layer deposition of Ni2Al3 on itself. The slab was cut from the crystal at rev-vdW-DF2's lattice (a = 4.023, c = 4.895 Å), and is 8.5 Å thick, with its lowest 56% of atoms held and Al outermost. In rev-vdW-DF2 it had the lowest surface energy of 27 endings of 9 low-index faces that aren't polar, each in its smallest cell, at chemical potentials midway between those of the film's equilibria with its two neighbouring solids. In rev-vdW-DF2's tests of this slab with Cl, CO and an adatom, a finer k-mesh than the energies' moved an energy of adsorption by up to 0.01 eV (0.9%), a wider cell (where the site was the same) by 0.01 eV (0.9%), and more held layers by 0.04 eV (2.9%), where the percentages are of those energies' mean size.", "method": "Plane-wave PAW DFT in our DFT code. rev-vdW-DF2 made the structures and vibrations, from starts that learned potentials proposed, and r²SCAN+rVV10, optB88-vdW and RPBE are single points on those structures. optB88-vdW is close kin to rev-vdW-DF2, so their agreement shows little, and RPBE has no dispersion, so it binds large fragments too weakly. A star marks what is adsorbed. Each fragment is alone in its cell on a clean face, where a film that grows is crowded and rough. Energies are electronic, with no zero-point energy unless they say so. The slab is Al60Ni30, with its lowest 50 atoms held, in a cell of 1.21 nm² by 27.5 Å, with a dipole correction. Its k-mesh is 2×2 shifted for structures and 3×3 for energies, which are extrapolated from a Gaussian smearing of 0.2 eV. Each energy had a search for lower electronic states. rev-vdW-DF2's also tested for a magnet, and the other methods have spin only where it found one. Wavenumbers are with the slab held still, so by the reduced mass the stretch of a bond to one of its atoms is too low, by up to about half where that atom is much the lighter. Reactants and products are each at their lowest found, and apart, from runs that aren't among those timed here. Free molecules and solids were relaxed in rev-vdW-DF2 too, in cells and meshes of their own, and each method has one cutoff for them and the slab. Atoms count as bonded within 1.22 times the sum of their covalent radii plus 0.1 Å, and hollows of different stacking aren't told apart.", "search": "The learned potential PET-MAD began 18 scans and 40 guesses with the bonds half made, and refined the lowest, which it also tried at 24 other places. Another learned potential climbed from 32 copies of the lowest tops. A second search began from a low pose of Al(Me-amd)Cl2* that DFT had relaxed, and DFT also tried pulling that apart. DFT tried 7 of the lowest paths, and a lower one may exist. Moves between sites and conformers are taken to be faster than the step. One calculator jumped between all these structures, which is the likely cause of any warning on its trajectory's energy.", "known_errors": ["Against 15 barriers of small molecules on Ru, Rh, Ir and NiAl, derived from measurements (three are those of functionals that match molecular beams, one of them RPBE), the mean absolute error was 0.41 eV (46% of the mean size) in rev-vdW-DF2, 0.50 (55%) in r²SCAN+rVV10, 0.35 (39%) in optB88-vdW and 0.16 (18%) in RPBE. On average rev-vdW-DF2 put the 7 from the gas 0.56 eV (77%) too low, the 5 splittings on the surface 0.29 eV (31%) too low and the 3 recombinations 0.28 eV (22%) too high. In rev-vdW-DF2, 29 differences between them of over 0.2 eV (0.87 on average) were 58% off, and 86% had the right sign. So rev-vdW-DF2 missed our pass mark (0.2 eV and 25%, with differences under 50% off and 85% right in sign). RPBE met it. Trends between faces are barely tested. No measured case had a halogen, a precursor or a large ligand, or was on Mo or a silicide.", "In all 26 whole reactions that were checked against tabulated enthalpies (of metal halides, carbonyls and RuO₄), all four methods put the way from the gaseous precursor to the film too far uphill, by a mean 1.6 to 1.9 eV a molecule (47% to 57% of the mean size). Their spread doesn't show this error, and how it's shared among the steps is unknown.", "A random 162 steps were searched again on PET-MAD alone, about three times as hard and from another seed. In rev-vdW-DF2 its top was over 0.1 eV lower (about 14% of a typical barrier) in 24, and that much higher in 11. Only 10 of the lower ones were converged saddles that lead to the products, and those were at most 0.5 eV lower.", "As a test of the program alone, VASP made r²SCAN+rVV10 single points on the same structures for 1099 steps of smaller fragments without spin. Its barriers differed from our DFT code's by a mean 0.004 eV (0.6% of their mean size), and by at most 0.03."], "outcome": "The top is a saddle that was converged on DFT's forces, with a negative curvature along its mode. DFT relaxations from its two sides gave the structures before and after it. Those could stop at 0.05 eV/Å, so either may be a shelf and no true minimum.", "top_above_the_reactants_eV": {"rev-vdW-DF2": 0.55, "r²SCAN+rVV10": 0.69, "optB88-vdW": 0.57, "RPBE": 0.16, "range": "0.53 eV, 108% of their mean size (0.14 eV without RPBE)"}, "top_above_the_free_molecule_eV": {"rev-vdW-DF2": -2.16, "r²SCAN+rVV10": -2.19, "optB88-vdW": -2.28, "RPBE": -0.6, "range": "1.68 eV, 93% of their mean size (0.12 eV without RPBE)", "signs": "agree"}, "reaction_energy_eV": {"rev-vdW-DF2": -0.36, "r²SCAN+rVV10": -0.33, "optB88-vdW": -0.37, "RPBE": -0.68, "range": "0.35 eV, 80% of their mean size (0.04 eV without RPBE)", "signs": "agree"}, "rates": {"about": "By transition-state theory, at kT/h over the highest in free energy of the top and the two sides, with no tunnelling, diffusion or count of equivalent paths. Where two fragments meet, a constant is per site, and is to be multiplied by both coverages. The adsorbate's atoms vibrate harmonically on a rigid slab, with imaginary modes and those under 50 cm⁻¹ raised to that, which understates the entropy of what is loosely bound.", "°C": [200, 300, 400], "forward": {"rev-vdW-DF2_zero_point_change_to_the_top_eV": 0.0, "rev-vdW-DF2_prefactor_over_the_top_at_300_°C_per_s": "1.1e+14", "log10_rate_constant_per_s": {"rev-vdW-DF2": [8.1, 9.2, 9.9], "r²SCAN+rVV10": [6.6, 8.0, 8.9], "optB88-vdW": [7.9, 9.0, 9.8], "RPBE": [12.2, 12.6, 12.8], "range": [5.6, 4.6, 3.9], "range_without_RPBE": [1.5, 1.2, 1.0]}}, "backward": {"rev-vdW-DF2_zero_point_change_to_the_top_eV": 0.02, "rev-vdW-DF2_prefactor_over_the_top_at_300_°C_per_s": "2.2e+13", "log10_rate_constant_per_s": {"rev-vdW-DF2": [3.3, 5.1, 6.4], "r²SCAN+rVV10": [2.2, 4.2, 5.6], "optB88-vdW": [3.2, 5.0, 6.3], "RPBE": [4.1, 5.7, 6.9], "range": [1.9, 1.5, 1.3], "range_without_RPBE": [1.1, 0.9, 0.8]}}, "from_the_gas": {"about": "Of an ideal gas that is trapped at every collision, and then either leaves or takes this step, on 15 sites a nm².", "collisions_per_site_and_s_at_10_Pa": [6000.0, 5400.0, 5000.0], "log10_chance_per_collision": {"rev-vdW-DF2": [0.0, 0.0, 0.0], "r²SCAN+rVV10": [0.0, 0.0, 0.0], "optB88-vdW": [0.0, 0.0, 0.0], "RPBE": [-1.7, -2.7, -3.3], "range": [1.7, 2.7, 3.3], "range_without_RPBE": [0.0, 0.0, 0.0]}}}, "in_rev-vdW-DF2": {"apart": {"Al(Me-amd)Cl2*": "Al to 2 Al; N to 1 Al; C to 1 Al; N to 2 Al; Cl to 1 Al", "Al(Me-amd)Cl*": "Al to 3 Al; N to 1 Al (×2); C to 1 Al", "Cl*": "Cl to 2 Al"}, "along_the_path": {"before": {"eV_against_the_top_on_the_structures_mesh": -0.16, "parting_Al1–Cl17_Å": 2.39, "bonded": "Al to 1 Al; N to 1 Al (×2); Cl to 1 Al"}, "top": {"eV_against_the_top_on_the_structures_mesh": 0.0, "parting_Al1–Cl17_Å": 3.33, "bonded": "Al to 2 Al; N to 1 Al (×2); Cl to 1 Al"}, "after": {"eV_against_the_top_on_the_structures_mesh": -0.13, "parting_Al1–Cl17_Å": 4.32, "bonded": "Al to 2 Al; N to 1 Al (×2); Cl to 1 Al"}}, "at_the_top": {"bonds_to_the_slab_Å": {"Al1–Al(s)": [2.5, 3.17], "N6–Al(s)": [2.01], "N12–Al(s)": [2.11], "Cl17–Al(s)": [2.25]}, "own_bonds_Å": {"C2–N6": 1.47, "N6–C7": 1.32, "C7–C8": 1.5, "Al1–N12": 2.07, "C7–N12": 1.4, "N12–C13": 1.49, "Al1–Cl18": 2.15}, "bader_charge_e": -1.78, "bader_charges_e": {"Al1": 0.95, "C2": 0.3, "N6": -1.35, "C7": 0.94, "C8": 0.01, "N12": -1.46, "C13": 0.25, "Cl17": -0.86, "Cl18": -0.82}, "work_function_eV": {"clean": 3.87, "with_it": 3.67}, "largest_move_of_a_slab_atom_Å": 0.35, "wavenumbers_cm-1": "41i 55 60 71 79 86 107 111 132 158 170 202 206 232 248 259 283 304 352 401 433 487 510 552 594 791 928 995 1008 1079 1091 1097 1108 1135 1277 1345 1371 1401 1409 1420 1431 1441 1447 1461 1509 2911 2928 2936 2970 3001 3011 3011 3024 3064", "structure_Å": "Al1 0.00 0.00 2.31; C2 3.84 -1.83 2.89; H3 4.37 -2.79 2.82; H4 4.49 -1.06 2.46; H5 3.67 -1.57 3.94; N6 2.58 -1.83 2.13; C7 1.51 -2.34 2.72; C8 1.63 -3.15 3.98; H9 1.42 -2.52 4.86; H10 2.63 -3.58 4.08; H11 0.90 -3.97 3.97; N12 0.25 -2.05 2.20; C13 -0.90 -2.62 2.97; H14 -0.95 -3.72 2.84; H15 -1.82 -2.19 2.57; H16 -0.84 -2.36 4.03; Cl17 -3.33 0.08 2.45; Cl18 0.57 0.41 4.35; Al(s) -0.05 -2.30 0.13; Al(s) -0.55 0.75 -0.01; Al(s) 2.81 -1.44 0.16; Al(s) -3.46 -0.21 0.22"}}, "notes": ["No barrier was sought between the gas and its adsorbed state."], "run_times": ["a search for a fragment's poses with the learned potential PET-MAD (108 atoms): 1,344 s on 16 vCPUs (Intel Xeon).", "a search for a step's saddles with the learned potential PET-MAD, 2 runs (108 atoms): 1,485 to 2,022 s each on 16 vCPUs (AMD EPYC, Intel Xeon).", "rev-vdW-DF2 search for a saddle and its ends in our DFT code, with the learned potential PET-MAD choosing the steps, 4 runs (108 atoms): 763 to 871 s each on 16 vCPUs (AMD EPYC, Intel Xeon).", "rev-vdW-DF2 relaxation of a slab in our DFT code (90 atoms): 31 s on 16 vCPUs (AMD EPYC).", "rev-vdW-DF2 single point on a slab in our DFT code, with a search for lower electronic states, 3 runs (90 to 108 atoms): 22 to 1,024 s each on 16 vCPUs (AMD EPYC, Intel Xeon).", "r²SCAN+rVV10 single point on a slab in our DFT code, with a search for lower electronic states, 2 runs (90 to 108 atoms): 209 to 229 s each on 16 vCPUs (Intel Xeon).", "optB88-vdW single point on a slab in our DFT code, with a search for lower electronic states, 2 runs (90 to 108 atoms): 123 to 129 s each on 16 vCPUs (Intel Xeon).", "RPBE single point on a slab in our DFT code, with a search for lower electronic states, 2 runs (90 to 108 atoms): 50 to 205 s each on 16 vCPUs (AMD EPYC, Intel Xeon).", "searches for saddles and their ends with a learned potential, and not DFT (108 atoms): 39 s on one shared H100.", "rev-vdW-DF2 force constants of an adsorbate by finite differences in our DFT code, 3 runs (108 atoms): 521 to 1,464 s each on 16 vCPUs (AMD EPYC, Intel Xeon)."]}